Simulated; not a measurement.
{"formula": "V3Mn", "space_group": "Cmcm", "property": "optical response and colour of a metal", "method": {"name": "r²SCAN", "program": "dft", "known_error": "In our tests on 21 metals, its reflectance near 633 nm missed the measured one by 4 percentage points in the median, but by 19 to 28 in copper, TiN and AuAl₂, and in an earlier test by 38 in VN."}, "notes": ["The spectrum is that of independent particles, without local fields or spin–orbit coupling. The free electrons' damping isn't calculated, but taken as 0.1 eV. The transitions between bands are smeared by 0.1 eV, and their lifetimes, which would smooth peaks and dips, are left out.", "A reflectance is a flat surface's at normal incidence, and the colour is that of its mirror reflection in daylight. They and ε are means over polarisations. The film is free-standing and has that mean ε, and the sunlight is AM1.5G. The sphere is far smaller than the wavelength, and a value for a range is a mean over photon energy. The dip is the lowest clear local minimum from 390 to 750 nm, and its place is only rough.", "These are the figures of the magnetic order that is given, and can change much with that order. The plasma energy and colour can be far off if the moments are false.", "The lowest plasmon is taken as the first energy at which ε₁ rises through zero with an ε₂ under 2, or under 5 if that zero is sharp. The strongest peak of energy loss can lie far higher. Over 8 eV ε₁ often grazes zero, so the plasmon can be many eV wide, and another zero could have counted. Its energy hasn't been tested against measurement.", "The remaining notes are on the crystal's structure and ground state.", "r²SCAN can give a metal moments that are too large, or that the real one lacks, and can choose the wrong order."], "values": {"unscreened_plasma_energy_of_free_electrons_eV": 5.62, "least_unscreened_plasma_energy_over_polarisations_eV": 5.4, "polarisation_of_plasmon_and_onset": "none, as they are those of the mean ε", "lowest_plasmon_eV": 10.38, "interband_onset_eV": null, "reflectance_percent": {"450 nm": 52, "550 nm": 55, "633 nm": 56, "650 nm": 56}, "permittivity_at_633_nm": {"ε1": 1.9, "ε2": 26}, "dip_in_reflectance": {"wavelength_nm": 460, "reflectance_percent": 52}, "interband_ε2": {"0.5 eV": 74, "0.75 eV": 57, "1 eV": 37, "1.25 eV": 26, "1.5 eV": 26, "2 eV": 25, "3 eV": 25, "5 eV": 10}, "colour_CIELAB": {"L*": 79, "a*": 1, "b*": 3, "C*": 3}, "sunlight_absorbed_by_an_opaque_piece_percent": 38, "daylight_through_a_10_nm_film_percent": 19, "width_of_hyperbolic_range_eV": 0.0, "absorption_of_a_small_sphere_in_water_um2_per_um3": {"400 to 700 nm": 10, "700 to 1350 nm": 4.8}, "mean_interband_ε2_from_800_to_2500_nm": 42}, "structure": {"cell": {"a": 8.303, "b": 8.407, "c": 2.954}, "sites": [["V", "4c", 0, 0.1252, 0.25], ["V", "8g", 0.2465, 0.3749, 0.25], ["Mn", "4c", 0, 0.6265, 0.25]], "relaxed_in": "r²SCAN", "starting_structure": "a calculated one from the Alexandria database"}, "ground_state": {"method": "r²SCAN", "program": "dft", "energy_above_hull_meV_per_atom": 50, "magnetic_order": "antiferromagnetic"}, "notes_on_the_results": {"notes": ["The free electrons' plasma energy is 5.62 eV (5.6 along a, 5.4 along b and 5.9 along c). The mean ε₁ first rises through zero at 1.69 eV, but with an ε₂ of 25 that is too damped to count as a plasmon. The lowest zero that is sharp, or has little loss, is the plasmon at 10.38 eV.", "Up to 8 eV, the mean ε₂ of the transitions between bands has local peaks of 28 at 3.3 eV and 4.8 at 7.5 eV. It is already over 1 at 0.3 eV, the lowest energy that is looked at, so no onset is given. A clear window, in which it stays under 1 just above the plasmon, is looked for only where the plasmon lies under 5 eV.", "At 633 nm, by axis, ε is 2.7 + 26i along a, 3.0 + 24i along b and −0.12 + 27i along c. Depending on the polarisation, it reflects 56% along a, 55% along b and 58% along c, a contrast of 3 points.", "The absorption of a small sphere of it in water has no strong, clear peak between 0.5 and 5 eV, but rises to 37 μm² per μm³ by 5 eV. The sphere's plasmon needs ε₁ near −3.5 and a small ε₂.", "From 1.93 eV to 2.57 eV, ε₁ is negative for one polarisation and positive for another, and that is the widest of several such stretches. But to count as hyperbolic it has to be larger in size than ε₂ in both, and no such range is 0.05 eV wide. Within that stretch it comes nearest at 2.20 eV, where ε is 2.9 + 24i along a, 2.9 + 23i along b and −3.1 + 24i along c.", "The remaining notes are on the crystal's structure and ground state.", "Another structure of this formula, one from Alexandria in space group Immm, lies 33 meV per atom below the crystal."]}, "run_times": {"this_property": ["r²SCAN single point with independent-particle optics (8 atoms, 900 k-points, 225-point k-mesh for the optics, 131 bands, k·p interpolation between the k-points, spin-polarised): 79 s on 16 vCPUs (Intel Xeon)."]}}